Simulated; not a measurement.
{"film": "amorphous In–Ga–Zn oxide (In:Ga:Zn = 10:1:1)", "defect": "two H in an oxygen vacancy", "method": "Plane-wave PAW DFT in VASP 6.6.1, with the potentials In_d, Ga_d_GW, Zn, O and H, at 450 eV, in a periodic amorphous cell of about 72 metal atoms, made self-consistent at the one k-point (¼, ¼, ¼). Each run begins with a rough one in PBEsol, which in a charged cell gives a BRMIX warning, as it starts from neutral atoms. Every run is a single point at a structure that r²SCAN relaxed in our DFT code, in a cell that a learned potential had quenched. A defect's structure is a minimum from a search about one site. It needn't be the lowest there, nor its charge the stable one. The cell has one defect for about 100 O, and a uniform background cancels any charge. Its O are matched to the perfect film's by the least movement, which also names any vacant site, and a distance from the defect is from the nearest of that site and its H. r²SCAN and LAK are meta-GGAs, and HSE06 is a screened hybrid. A shift is a core electron's binding energy, as XPS sees it, less its element's mean in the perfect cell. An initial-state shift has no hole, and is that of the depth of r²SCAN's 1s level, for the metals too. A shift with the hole comes from the cost in total energy of taking an electron from one atom's O 1s, In 3d, Ga 2p or Zn 2p shell and out of the cell, while the valence electrons relax, without spin, and the atoms and the other core electrons are held. That cost less the 1s level's depth is set against its mean over eight O, or two atoms of that metal, drawn at random from the perfect cell, and the difference is added to the initial-state shift. A defect's cell is aligned with the perfect one on the levels of the half of the atoms that lie furthest from the defect. The atoms described are any hydroxyl's O, the nearest metal to any H on metal and, where electrons are trapped, the nearby metal or pair of metals whose spheres gain most s electrons in r²SCAN. Beside an H, those must also match the metals that hold the electrons in our DFT code. If that leaves no O or no metal, the most changed one is added, which is that within 4 Å whose 1s level the defect moves most, up or down. In, Ga and Zn count as bonded to O within 2.65, 2.35 and 2.5 Å, and to H within 2.45, 2.2 and 2.25, and H to O within 1.3.", "film's_making": "The film is modelled by 7 cubic, periodic and stoichiometric cells of 177 atoms, with no surface and no hydrogen of their own. A learned potential cooled each from a melt, at 30 K/ps from 1,900 to 700 K, at no pressure. Most compositions were cooled more slowly, but those like this one then tend to crystallise. 1 more of this film's cells was dropped for beginning to crystallise. r²SCAN relaxed the cells to zero pressure, though a cube keeps a shear stress of about 1 GPa, and aged them: it put a vacancy (neutral, and +2) or a proton at each O, or a hydride beside each metal atom, relaxed, undid that and relaxed again, and kept any form that was over 0.04 eV lower with no O–O or metal–metal bond. A wider search can still find lower ones. A sputtered or ALD film isn't made so, and its structure may differ.", "known_errors": "An initial-state shift can have the wrong sign beside a defect: in our first 450 or so defects, r²SCAN's hole added 0.4 to 1.0 eV at a hydroxyl, and took 0.3 to 1.0 eV from a metal with trapped electrons, 0.2 ± 0.1 from a hydride's metal and 0.1 ± 0.2 from an O beside a vacancy. Beside a charged defect that was alone, with no free carriers, the shifts would be roughly 0.2 eV higher for each positive charge and lower for each negative one, which can be 100% of them, and that isn't added. The few drawn atoms leave the zero of the shifts with a hole unsure by about 0.04 eV, or 8% of a shift of 0.5 eV. In five defects' cells, a cutoff of 600 eV or four k-points moved r²SCAN's shifts by at most 0.01 eV, or 2% of their mean size. Between gases, such shifts were within about 5% of those of PySCF with all electrons, though each metal had only two or three gases. No larger cell was tried, and no second code has repeated a film.", "lab_check": "Against hydroxyls' measured O 1s shifts in eight crystalline hydroxides and oxyhydroxides, r²SCAN's were 14% (0.16 eV) off on average, mostly too small, which passes our bar of 25%. LAK's and HSE06's were 12% off. In amorphous InGaZnO₄, ZnGa₂O₄ and ZnAl₂O₄, seven separations of O 1s from a metal's line, less the same in that metal's own oxide, were 92% (0.23 eV) off in r²SCAN, which misses that bar, though the sources themselves scatter by 0.1 to 0.3 eV. The shifts of metal–metal bonds in GaSe and InSe had the right sign and were 33% too small, but are too few for a test. No shift at a vacancy or a hydride was checked.", "series": "XPS shifts: pairs of H in oxygen vacancies in amorphous In–Ga–Zn oxide (In:Ga:Zn = 10:1:1)", "cell": {"name": "cell 2, site 77", "atoms_with_no_defect": "In60 Ga6 Zn6 O105", "side_Å": 13.31, "film's_density_g/cm³": 6.57}, "charge": "0", "hydrogen_is": "two H on metals", "metals_about_the_vacant_site_in_the_perfect_film": "In2GaZn", "atoms_within_4_Å_of_the_defect_or_described_below,_by_their_numbers_in_this_cell,_xyz_in_Å": "the vacant site: 0.71 -0.34 0.84; H 176: 0.00 0.00 0.00; H 177: 1.19 -0.88 1.45; Zn 69: 0.32 -1.61 2.58; Ga 64: 2.57 0.11 1.89; In 12: -0.29 1.68 0.81; In 6: 1.52 -0.03 -1.18; O 82: 1.26 1.51 2.22; O 168: 3.40 -1.63 1.98; O 97: -0.22 0.06 -2.54; O 106: 0.96 2.12 -1.09; O 109: -1.64 -2.09 -0.25; O 112: 3.07 0.73 0.16; O 80: 1.44 -1.34 4.24; O 91: 0.08 -3.47 1.81; O 162: -2.13 1.14 1.59; In 51: -1.82 -1.26 -2.18; O 74: -1.58 -1.25 2.84; O 144: -2.97 0.16 -0.99; In 59: -2.88 -0.81 0.99; O 156: 2.64 -1.86 -1.29; O 142: 3.65 0.83 3.26; In 48: -0.37 2.17 -2.75; In 53: 4.08 -2.47 0.20; In 45: 3.27 -2.70 3.69; Ga 65: -0.79 -3.61 0.18; O 81: -0.71 3.68 0.65; Ga 60: 1.50 -4.64 2.03; In 47: 2.68 2.94 -0.35", "atoms": [{"line": "O 1s of atom 168", "is": "the most changed O within 4 Å", "neighbours_(and_how_many_O_each_metal_has)": "Ga at 1.93 Å (4 O), In at 2.02 Å (5 O), In at 2.09 Å (5 O)", "from_the_defect_Å": 2.4, "in_the_perfect_film": "Ga at 1.92 Å (5 O), In at 2.05 Å (5 O), In at 2.13 Å (5 O)", "moved_from_there_Å": 0.52, "initial-state_shift_in_r²SCAN_eV": -0.22, "of_which_the_change_from_the_perfect_film_eV": -0.32, "shift_with_the_hole_eV": {"r²SCAN": -0.03, "LAK": -0.03, "HSE06": -0.03}}, {"line": "In 3d of atom 12", "is": "the nearest metal to an H on metal", "neighbours": "O at 2.04, 2.07, 2.10 and 2.31 Å; H at 1.89 Å; nearest metal In at 3.19 Å", "from_the_defect_Å": 1.89, "in_the_perfect_film": "O at 2.05, 2.07, 2.10, 2.21 and 2.23 Å; nearest metal Ga at 3.21 Å", "moved_from_there_Å": 0.18, "initial-state_shift_in_r²SCAN_eV": -0.04, "of_which_the_change_from_the_perfect_film_eV": 0.14, "shift_with_the_hole_eV": {"r²SCAN": -0.23, "LAK": -0.28, "HSE06": -0.24}}, {"line": "Zn 2p of atom 69", "is": "the nearest metal to an H on metal", "neighbours": "O at 1.95, 2.01 and 2.03 Å; H at 1.61 Å; nearest metal Ga at 2.91 Å", "from_the_defect_Å": 1.61, "in_the_perfect_film": "O at 1.97, 1.99, 2.01 and 2.06 Å; nearest metal Ga at 2.87 Å", "moved_from_there_Å": 0.23, "initial-state_shift_in_r²SCAN_eV": 0.56, "of_which_the_change_from_the_perfect_film_eV": 0.53, "shift_with_the_hole_eV": {"r²SCAN": 0.24, "LAK": 0.22, "HSE06": 0.24}}], "other_atoms_within_4_Å": {"columns": "the atom (and its neighbours), its distance from the defect in Å, its initial-state shift in r²SCAN, and the change in that from the perfect film, in eV", "rows": ["Ga 64 (4 O and 1 H, was 5 O) 1.75 -0.07 0.04", "In 6 (5 O and 1 H, was 6 O) 1.93 0.47 0.30", "O 82 (In2Ga) 2.38 -0.37 -0.01", "O 97 (In4) 2.55 0.20 -0.05", "O 106 (In4) 2.57 0.27 -0.21", "O 109 (In2Ga) 2.66 0.05 0.06", "O 112 (In3Ga) 2.69 0.14 0.07", "O 80 (In2GaZn) 2.84 0.18 0.07", "O 91 (Ga2Zn) 2.84 0.41 -0.01", "O 162 (In3) 2.89 -0.32 -0.01", "In 51 (5 O) 3.11 -0.02 0.02", "O 74 (In3Zn) 3.12 0.33 0.17", "O 144 (In2Zn2) 3.14 -0.58 -0.04", "In 59 (6 O) 3.15 -0.04 0.02", "O 156 (In4) 3.25 0.46 0.02", "O 142 (In3Ga, was In2Ga) 3.50 -0.11 0.21", "In 48 (5 O) 3.52 0.14 -0.07", "In 53 (5 O) 3.52 0.23 -0.02", "In 45 (5 O) 3.56 0.01 -0.15", "Ga 65 (4 O) 3.60 -0.07 0.05", "O 81 (In3) 3.80 -0.35 0.07", "Ga 60 (4 O) 3.82 0.13 -0.02", "In 47 (5 O) 3.99 0.28 -0.04"]}, "initial-state_shifts_in_r²SCAN_of_the_cell's_104_O": {"mean_change_from_the_perfect_film_of_the_14_within_4_Å_eV": 0.0, "greatest_eV": {"here": 0.96, "at_the_same_sites_in_the_perfect_film": 1.03}, "number_over_+0.8_eV": {"here": 2, "at_the_same_sites_in_the_perfect_film": 2}}, "mean_seconds_for_one_hole_on_16_vCPUs,_with_the_last_two_starting_from_r²SCAN's_orbitals": {"the start in PBEsol": 271, "r²SCAN": 411, "LAK": 463, "HSE06": 2689}, "run_times": ["r²SCAN ground state, with core levels and field gradients, in VASP, 2 runs (177 to 178 atoms): 630 to 903 s each on 16 vCPUs (AMD EPYC, Intel Xeon).", "single points with a core hole in r²SCAN, then LAK, then HSE06, in VASP, 3 runs (178 atoms): 3,166 to 4,252 s each on 16 vCPUs (AMD EPYC, Intel Xeon).", "LAK ground state, with core levels and field gradients, in VASP (178 atoms): 951 s on 16 vCPUs (AMD EPYC).", "HSE06 ground state, with core levels and field gradients, in VASP (178 atoms): 3,979 s on 16 vCPUs (AMD EPYC)."]}